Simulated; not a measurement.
{"formula": "FePtAs6", "space_group": "C2/m", "property": "refractive index and optical absorption", "method": {"name": "r²SCAN by independent particles, moved to HSE06's gap, without excitons, local fields, phonons or spin–orbit coupling", "program": "dft"}, "notes": ["The remaining notes are on the crystal's structure and ground state.", "The ground state's two gaps alone don't show whether spin–orbit coupling has inverted the bands."], "caution": "Some of these results are doubtful; see the notes after them.", "structure": {"cell": {"a": 11.845, "b": 8.39, "c": 8.408, "beta": 134.77}, "sites": [["Fe", "4e", 0.25, 0.25, 0], ["Pt", "4f", 0.25, 0.25, 0.5], ["As", "4i", 0.1434, 0, 0.2853], ["As", "4i", 0.1662, 0, 0.0143], ["As", "8j", 0.0113, 0.3525, 0.8572], ["As", "8j", 0.1469, 0.1547, 0.6587]], "relaxed_in": "r²SCAN", "starting_structure": "a guess, made by putting other elements into another crystal's structure, and relaxing or resizing it with learned potentials"}, "values": {"refractive_index_at_589_nm": null, "onset_of_direct_absorption_at_1_per_μm_eV": null}, "ground_state": {"method": "r²SCAN", "program": "dft", "energy_above_hull_meV_per_atom": 0, "magnetic_order": "none"}, "notes_on_the_results": {"notes": ["The unshifted direct gap is under 0.15 eV. The dipoles grow as one over that gap, and a shift doesn't shrink them, so the absorption near the edge can be far too high. So none of the figures in these notes is given as a value.", "Optical spectrum by independent particles, in the DFT code with r²SCAN, without excitons, local fields, phonons or spin–orbit coupling. Every transition is moved up by 0.21 eV, which makes the least direct gap 0.35 eV, as in HSE06. The band gap in HSE06 is 0.27 eV, and without phonons nothing is absorbed between the two.", "The transition across r²SCAN's least direct gap, at Γ, is allowed: its Kane energy 2|p|²/m is 2.96 eV, as a mean over polarisations. That is summed over the 2 transitions within about 0.03 eV of the lowest.", "Averaged over polarisations, absorption reaches 1 per μm (10⁴ cm⁻¹) at 0.50 eV, which is 0.23 eV above the band gap of 0.27 eV, and 10 per μm at 1.66 eV. At 589 nm (2.10 eV) it is 27 per μm.", "Some polarisation reaches 1 per μm at 0.40 eV, and at 0.63 eV all of them do, a spread of 0.23 eV. The first polarisation lies nearly perpendicular to the ab plane and the last at 7° from a, 89° apart.", "Up to 7 eV, the mean ε₂, smoothed by 0.1 eV, has a peak of 28 at 3.2 eV.", "With the ions held, the mean permittivity is 20.47 in the static limit, for a long-wave index of 4.52 and a birefringence of 0.167. At 589 nm the mean refractive index is 5.43 (5.24 along b, 5.38 at 61° from c and 5.66 at 16° from a), with a birefringence of 0.423. That photon's energy lies above the direct gap, so the index there is the real part of a complex one, and can change fast with the wavelength. The mean index rises by 0.3301 from 656 to 486 nm, for an Abbe number of 13.4, which doesn't count, since the crystal absorbs at or near those wavelengths.", "Sunlight (AM1.5G) offers 69.0 mA/cm² above the band gap of 0.27 eV, of which a film 500 nm thick on a mirror, with no reflection at its front, absorbs 62.7 by direct transitions. With only the radiative loss of a perfect absorber with that gap, the film's efficiency would be 3.5%.", "The shift exceeds the gap that it corrects, so the strength of the absorption near the edge is uncertain. If p, d or f levels of Pt form a band edge, spin–orbit coupling mixes them, which can shrink the spread between polarisations.", "The remaining notes are on the crystal's structure and ground state.", "In r²SCAN, a gap as narrow as this crystal's is often half the real one, or less."], "on_the_method": {"known_error": "Our tests don't cover a spectrum that fails its checks."}}, "run_times": {"this_property": ["HSE06 single point with band energies, 2 runs (16 atoms, 60 k-points): 45 s (bands at 4 k-points) and 1.7 min (bands at 5 k-points) on 16 vCPUs.", "r²SCAN single point with independent-particle optics (16 atoms, 105 k-points, 203 bands, k·p interpolation between the k-points): 3.8 min on 4 vCPUs (Intel Xeon).", "r²SCAN single point with independent-particle optics (16 atoms, 105 k-points, 1 k-point for the optics, 40 empty bands): 74 s on 4 vCPUs (Intel Xeon).", "Together these used 59 vCPU-minutes."]}}